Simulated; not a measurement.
{"formula": "Sr3Pt7Si2", "space_group": "R-3m", "property": "optical response and colour of a metal", "method": {"name": "r²SCAN", "program": "dft", "known_error": "In our tests on 21 metals, its reflectance near 633 nm missed the measured one by 4 percentage points in the median, but by 19 to 28 in copper, TiN and AuAl₂, and in an earlier test by 38 in VN."}, "notes": ["The spectrum is that of independent particles, without local fields or spin–orbit coupling. The free electrons' damping isn't calculated, but taken as 0.1 eV. The transitions between bands are smeared by 0.1 eV, and their lifetimes, which would smooth peaks and dips, are left out.", "A reflectance is a flat surface's at normal incidence, and the colour is that of its mirror reflection in daylight. They and ε are means over polarisations. The film is free-standing and has that mean ε, and the sunlight is AM1.5G. The sphere is far smaller than the wavelength, and a value for a range is a mean over photon energy.", "The lowest plasmon is taken as the first energy at which ε₁ rises through zero with an ε₂ under 2, or under 5 if that zero is sharp. The strongest peak of energy loss can lie far higher. Over 8 eV ε₁ often grazes zero, so the plasmon can be many eV wide, and another zero could have counted. Its energy hasn't been tested against measurement."], "structure": {"cell": {"a": 5.667, "c": 24.589}, "sites": [["Sr", "3a", 0, 0, 0], ["Sr", "6c", 0, 0, 0.1426], ["Pt", "3b", 0, 0, 0.5], ["Pt", "18h", 0.1647, 0.8353, 0.4055], ["Si", "6c", 0, 0, 0.3313]], "relaxed_in": "r²SCAN", "starting_structure": "a guess, made by putting other elements into another crystal's structure, and relaxing or resizing it with learned potentials"}, "values": {"unscreened_plasma_energy_of_free_electrons_eV": 4.44, "least_unscreened_plasma_energy_over_polarisations_eV": 3.37, "polarisation_of_plasmon_and_onset": "along c", "lowest_plasmon_eV": 21.51, "interband_onset_eV": null, "reflectance_percent": {"450 nm": 50, "550 nm": 54, "633 nm": 61, "650 nm": 64}, "permittivity_at_633_nm": {"ε1": -7.9, "ε2": 12}, "interband_ε2": {"0.5 eV": 57, "0.75 eV": 43, "1 eV": 40, "1.25 eV": 38, "1.5 eV": 25, "2 eV": 11, "3 eV": 8.9, "5 eV": 5.1}, "plasmonic_quality_−ε1/ε2_at_633_nm": 0.68, "colour_CIELAB": {"L*": 79, "a*": 2, "b*": 5, "C*": 5}, "sunlight_absorbed_by_an_opaque_piece_percent": 37, "daylight_through_a_10_nm_film_percent": 36, "width_of_hyperbolic_range_eV": 0.0, "absorption_of_a_small_sphere_in_water_um2_per_um3": {"400 to 700 nm": 23, "700 to 1350 nm": 4.2}, "mean_interband_ε2_from_800_to_2500_nm": 40}, "ground_state": {"method": "r²SCAN", "program": "dft", "energy_above_hull_meV_per_atom": 0, "magnetic_order": "none"}, "notes_on_the_results": {"notes": ["The free electrons' plasma energy is 4.44 eV (3.4 across c and 6.0 along c). The plasmon is given for light polarised along c, where the crystal conducts best. That polarisation's ε₁ first rises through zero at 4.50 eV, but with an ε₂ of 4.7 that is too damped to count as a plasmon. With such a loss a zero counts only if its width is under a fifth of its energy, and this one's width is 4.39 eV. The lowest zero that is sharp, or has little loss, is the plasmon at 21.51 eV.", "For light polarised along c, the ε₂ of the transitions between bands is already over 1 at 0.3 eV, the lowest energy that is looked at, so no onset is given. A clear window, in which it stays under 1 just above the plasmon, is looked for only where the plasmon lies under 5 eV.", "At 633 nm, by axis, ε is −4.2 + 12i across c and −15 + 10i along c. Depending on the polarisation, it reflects 54% across c and 77% along c, a contrast of 23 points.", "The absorption of a small sphere of it in water has no strong, clear peak between 0.5 and 5 eV, but rises to 56 μm² per μm³ by 5 eV. The sphere's plasmon needs ε₁ near −3.5 and a small ε₂.", "From 0.71 eV to 1.26 eV, ε₁ is negative for one polarisation and positive for another, and that is the widest of several such stretches. But to count as hyperbolic it has to be larger in size than ε₂ in both, and no such range is 0.05 eV wide. Within that stretch it comes nearest at 1.16 eV, where ε is 2.3 + 35i across c and −32 + 47i along c."]}, "run_times": {"this_property": ["r²SCAN single point with independent-particle optics (12 atoms, 320 k-points, 200 bands, k·p interpolation between the k-points): 2.9 min on 4 vCPUs (AMD EPYC)."]}}